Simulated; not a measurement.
{"formula": "Fe2VSe4", "space_group": "Cm", "property": "magnetic moments under pressure", "method": {"name": "r²SCAN+rVV10, from cells of slightly less and more volume with the shape and atoms relaxed, at 0 K", "program": "dft", "known_error": "In our tests of r²SCAN on three strongly magnetic metals, the net moment's fall with pressure was within 12% of the measured one in two of them, but three times too small in YFe₂, and in 29 crystals whose d ln m/d ln V was 1 or more, another meta-GGA found no magnetic order in half, and typically differed by a factor of two in the rest."}, "notes": ["The remaining notes are on the crystal's structure and ground state.", "Without a U, r²SCAN+rVV10 can turn an insulating sulfide or selenide with moments into a metal, as r²SCAN did GaV₄S₈ in our tests, though most such metals had no gap in HSE06 either.", "r²SCAN+rVV10 can give a metal moments that are too large, or that the real one lacks, and can choose the wrong order."], "caution": "Some of these results are doubtful; see the notes after them.", "values": {"log_moment_slope_with_log_volume": null, "hydrostatic_bulk_modulus_GPa": null}, "structure": {"cell": {"a": 13.212, "b": 3.464, "c": 7.345, "beta": 118.43}, "sites": [["Fe", "2a", 0, 0, 0], ["Fe", "2a", 0.3084, 0, 0.8977], ["V", "2a", 0.6463, 0, 0.8963], ["Se", "2a", 0.1194, 0, 0.6415], ["Se", "2a", 0.4205, 0, 0.7231], ["Se", "2a", 0.6304, 0, 0.2163], ["Se", "2a", 0.8636, 0, 0.15]], "relaxed_in": "r²SCAN+rVV10", "starting_structure": "a calculated one from the Alexandria database"}, "ground_state": {"method": "r²SCAN+rVV10", "program": "dft", "energy_above_hull_meV_per_atom": 97, "magnetic_order": "antiferromagnetic"}, "notes_on_the_results": {"notes": ["Under pressure the cell has a strain that costs next to nothing, so no slope is given.", "Its elastic constants didn't settle whether the structure is mechanically stable, and these results are for it with its symmetry kept.", "The remaining notes are on the crystal's structure and ground state.", "The crystal's relaxation began in space group P1 with 7 atoms in the primitive cell, and ended within 0.03 Å of the higher symmetry of space group Cm.", "Another structure of this formula, one from the Materials Project in space group Cm too but with its atoms arranged differently, lies 55 meV per atom below the crystal.", "Another structure of this formula, one from the Materials Project in space group C2/m, lies 36 meV per atom below the crystal."]}, "run_times": {"this_property": ["r²SCAN+rVV10 relaxation in a fixed cell, 7 runs (14 atoms, 336 k-points, spin-polarised): from 1.9 min (2 steps) to 7.0 min (9 steps) on 16 vCPUs (Intel Xeon), summing to 31 min."]}}